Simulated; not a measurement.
{"formula": "PdSeO3", "space_group": "C2/m", "property": "point defect", "of": {"defect": "interstitial H"}, "method": {"name": "r²SCAN+rVV10 supercell at one k-point, searched from several starting structures in PBEsol, corrected for its size, and set against HSE06's band edges", "program": "VASP 6.6.1, with our DFT code for the band edges and the permittivity, and pydefect 0.10.1 for the correction", "known_error": "This sort of defect wasn't checked systematically, but donors' levels deeper than 0.1 eV were 0.4 eV from measured ones on average, and anion vacancies' 0.6 eV; formation energies were 0.5 eV off for Schottky and Frenkel pairs, nearly all in halides, and a like calculation of neutral oxygen vacancies was 0.8 eV off."}, "notes": ["Charges from +1 to −1 were calculated, in a supercell of 50 atoms whose images lie 9.7 Å apart. There, at one mean-value k-point, away from Γ, VASP relaxed 13 defect structures with PBEsol, and then, with r²SCAN+rVV10, the best at each charge that the defect held. A relaxation stops, often at its first step in the second functional, once it is predicted to gain under 4 meV more in the first or 8 meV in the second, and that gain is counted. One that runs out of steps may have up to 50 meV left. The size correction (after Kumagai and Oba) uses a static permittivity of 5.1 to 7.6 by axis.", "Only its likeliest places were calculated, so a lower one may have been missed. Only the nearest neighbours are listed, so longer bonds may be left out."], "caution": "Some of these results are doubtful; see the notes after them.", "values": {"host_band_gap_eV": 2.19, "stable_charges": [1, 0], "further_charges_may_be_stable": true, "transition_levels": [{"charges": "+1/0", "above_valence_band_eV": null, "below_conduction_band_eV": null}], "formation_energy_with_fermi_level_at_valence_band_top_eV": {"+1": -0.03, "0": null, "-1": 4.04}, "formation_energy_with_fermi_level_in_mid_gap_eV": 1.07, "growth_for_these_energies": {"chemical_potentials_from_elements_at_0_K_eV": {"H": -1.14}, "in_equilibrium_with": ["the phases into which the crystal would decompose, in its place", "solid PdO from the Materials Project", "solid PdSe₂O₅ from the Materials Project", "solid PdSe from the Materials Project", "solid H₂SeO₃ from the Materials Project"]}, "unpaired_electrons": {"+1": 0, "0": 1}}, "structure": {"cell": {"a": 6.582, "b": 7.082, "c": 7.017, "beta": 117.35}, "sites": [["Pd", "4e", 0.25, 0.25, 0], ["Se", "4i", 0.1691, 0, 0.3556], ["O", "4i", 0.1136, 0, 0.8655], ["O", "8j", 0.2244, 0.3083, 0.7096]], "relaxed_in": "r²SCAN+rVV10", "starting_structure": "a calculated one from the Materials Project"}, "ground_state": {"method": "r²SCAN+rVV10", "program": "our DFT code", "energy_above_hull_meV_per_atom": 7, "magnetic_order": "none"}, "notes_on_the_results": {"notes": ["Aligned by the mean electrostatic potential, HSE06's valence-band top lies 0.85 eV below r²SCAN+rVV10's, and its conduction-band bottom 0.64 eV above r²SCAN+rVV10's, whose gap is 0.70 eV with the supercell's settings. Unless it is said below, a deep level stays put while those edges move, so its depth changes by that edge's shift.", "It isn't known whether the defect can turn negative.", "At a charge of +1, it has 1 O at 1.03 Å. At a charge of 0 the defect has the localised electron. 48% of its orbital is on one Pd, with 6% on another Pd nearby. The first Pd's 4 bonds to O, of 1.99 to 2.09 Å, lengthen by 0.09 Å.", "At a charge of −1 it or the atoms near it can rearrange, but the best such structure that was found misses being stable by 0.32 eV where it comes nearest: it has 1 Pd at 1.56 Å.", "By these energies the crystal can't form from O₂ at 1000 K and 1 bar (−1.10 eV for O), so, of the growths that its competing phases allow, the one that needs the least of that gas is taken, whether or not it is the best. These energies put the crystal 7 meV per atom above its competing phases of other formulas, which is within the functional's error, so it is taken as level with them, which narrows the chemical potentials' range or fixes them. From H₂ gas at 1000 K and 1 bar, whatever else that would form, H⁺ costs −0.46 eV with the Fermi level at the valence-band top.", "The following capture's numbers are only for information, and aren't settled, since the energy of one of its two charges isn't. At a charge of 0 the defect can capture a hole from the valence-band top, which frees 1.55 eV. The atoms then move, by 1.9 amu^½ Å in mass-weighted distance, and give 0.31 eV to phonons, so the emission peaks at 1.24 eV. Of that relaxation, 0.08 eV is the correction for the cell's size, mostly for the ions' polarisation beyond it. The motion and its forces are only those within the cell. By the forces that set off that motion, the phonons' mean energy is 57 meV, and so the Huang–Rhys factor is 5.4. That makes the band 0.31 eV wide at half its height in the cold, and 0.35 eV at 300 K. The two states' parabolas cross 1.2 eV up, which is the classical barrier to capture without light. Any error in HSE06's gap passes into these energies.", "At a charge of 0 the electron is loosely trapped. In our tests such ones came out up to 1.1 eV deeper than in HSE06, so that charge's energy and levels aren't settled.", "These numbers aren't settled, and are only for information. With the Fermi level at the valence-band top, the formation energy came out at 1.53 eV at a charge of 0. A localised carrier's energy is from an orbital of the distorted cell without it, and moves with its band edge from r²SCAN to HSE06. Counted from the valence-band top, the runs put the level (+1/0) at 1.55 eV.", "Steam and hydrogen's other gaseous compounds are counted only as solids at 0 K, so in a crystal that hydrogen reduces easily the true formation energy is higher. With the Fermi level less than 0.03 eV above the valence-band top its energy is below zero, so it would form until it had pushed the Fermi level back.", "The remaining notes are on the crystal's structure and ground state.", "In our tests on compounds of Rh, Ir, Pd, Pt or Au with oxygen or a halogen, so narrow a gap in r²SCAN+rVV10 was typically 45 to 65% narrower than HSE06's, which may itself be too wide."]}, "run_times": {"this_property": ["Our DFT code, r²SCAN single point, 2 runs (10 atoms): 7 s (64 k-points) and 10 s (288 k-points) on 4 vCPUs (AMD EPYC).", "Our DFT code, r²SCAN single point with band energies (10 atoms, 144 k-points, bands at 258 k-points): 8 s on 16 vCPUs (AMD EPYC).", "Our DFT code, r²SCAN single point with band energies, 2 runs (10 atoms, 144 k-points): 7 s (bands at 22 k-points) and 11 s (bands at 4 k-points) on 4 vCPUs.", "Our DFT code, HSE06 single point with band energies (10 atoms, 128 k-points, bands at 2 k-points): 52 s on 16 vCPUs (AMD EPYC).", "Our DFT code, r²SCAN DFPT Γ-point phonons, permittivity and Born charges with their ground state (10 atoms, 288 k-points, further k-points of its own for the field's response): 3.7 min on 16 vCPUs (Intel Xeon).", "pydefect, finite-size charge corrections, 16 runs: 2 to 3 s each on 4 vCPUs (AMD EPYC), summing to 35 s.", "Its runs, timed or not, include those on the perfect crystal, and any on an element, but not those behind its hull of competing phases."]}}